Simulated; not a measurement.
{"formula": "Ca8AsP3Br4", "space_group": "R-3m", "property": "spin–orbit splittings at the band edges", "method": {"name": "r²SCAN with spin–orbit coupling", "program": "dft", "known_error": "In our tests on 11 semiconductors with no atom heavier than tellurium, r²SCAN's split-off energies were typically 5% under the measured ones (in Carrier and Wei, arXiv:cond-mat/0403409), while its gaps are usually too narrow, and its spin splittings have had only one test against measurement (Sakano et al., arXiv:1205.3005)."}, "notes": ["The bands, and so the gap, were made self-consistent with spin–orbit coupling, with no atom moved.", "The crystal has an inversion, which with time reversal keeps every level twofold, so no band's spins are split.", "The remaining notes are on the crystal's structure and ground state.", "The gap in r²SCAN+rVV10 is typically 20 to 30% too narrow, by our tests."], "values": {"r²SCAN_gap_without_the_coupling_eV": 1.79, "r²SCAN_gap_with_the_coupling_eV": 1.75, "valence_top_at": "Γ", "conduction_bottom_at": "Γ", "valence_spin_splitting_meV": 0, "valence_spin_splitting_coefficient_α_eV_Å": 0, "conduction_spin_splitting_meV": 0, "conduction_spin_splitting_coefficient_α_eV_Å": 0}, "structure": {"cell": {"a": 8.455, "c": 20.892}, "sites": [["Ca", "6c", 0, 0, 0.2648], ["Ca", "18h", 0.1648, 0.8352, 0.5977], ["As", "3a", 0, 0, 0], ["P", "9e", 0.5, 0, 0], ["Br", "3b", 0, 0, 0.5], ["Br", "9d", 0.5, 0, 0.5]], "relaxed_in": "r²SCAN+rVV10", "starting_structure": "a calculated one from the Alexandria database"}, "ground_state": {"method": "r²SCAN+rVV10", "program": "dft", "energy_above_hull_meV_per_atom": 4, "magnetic_order": "none"}, "notes_on_the_results": {"notes": ["Without the coupling, the conduction edge at Γ has three levels within 18 meV. With it, the second pair of levels there lies 18 meV higher than the first, and the third 18 meV higher. The closest fit to one threefold level has a split-off energy of under 1 meV. That doesn't count as a value, since unrelated levels can fit so small an energy by chance.", "Without the coupling, the valence edge isn't a threefold level that lies clear of the other bands, so it gets no split-off energy."]}, "run_times": {"this_property": ["r²SCAN single point, 2 runs (16 atoms): 7 s (3×3×3 k-mesh) and 10 s (98 k-points) on 4 vCPUs.", "r²SCAN single point with band energies (16 atoms, 3×3×3 k-mesh, bands at 35 k-points): 9 s on 16 vCPUs (AMD EPYC).", "r²SCAN single point with band energies (16 atoms, 3×3×3 k-mesh, bands at 3 k-points): 6 s on 4 vCPUs (AMD EPYC).", "r²SCAN+SOC single point with band energies (16 atoms, 3×3×3 k-mesh, with a search for the band edges over many further k-points): 11 s on 16 vCPUs (Intel Xeon).", "Together these used 6.9 vCPU-minutes."]}}